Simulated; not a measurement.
{"formula": "Bi2Sn2O7", "space_group": "Fd-3m", "property": "Seebeck coefficient against doping and temperature", "of": {"carriers": "electrons"}, "method": {"name": "Boltzmann equation at a constant relaxation time, on r²SCAN's bands with spin–orbit coupling", "program": "The DFT code and BoltzTraP2 26.3.1"}, "notes": ["BoltzTraP2 interpolated the bands from 52 k-points that symmetry leaves distinct, and misses further points near the edges by about 1 meV.", "Each mass is that of one parabolic band with as many electrons and the same conductivity or Seebeck coefficient.", "While one sign of carrier conducts, the coefficient depends on how the relaxation time changes with energy, and not on its length. The second set of values has scattering in proportion to the density of states, which in doped crystals missed measurements by more, nearly always falling short, and sometimes had the wrong sign.", "Doping only moves the Fermi level in the static crystal's bands, which is crude at 10²¹ per cm³. Phonon drag and polarons are left out, and whether the crystal can be so doped or so heated isn't calculated.", "The remaining notes are on the crystal's structure and ground state.", "A real form can lie above another if it is made at high pressure or temperature. DFT can also misrank two forms, as r²SCAN puts rutile above anatase, and hcp Co above bcc.", "With spin–orbit coupling a gap in r²SCAN is usually too narrow, so it needn't be nearer the real one than the gap without."], "caution": "Some of these results are doubtful; see the notes after them.", "values": {"net_doping_per_cm3": [1e+18, 1e+19, 1e+20, 1e+21], "seebeck_coefficient_microvolt_per_K": {"300 K": [-398, -208, -67, -69], "600 K": [-524, -330, -172, -111], "900 K": [-647, -451, -270, -150]}, "seebeck_coefficient_with_scattering_by_density_of_states_microvolt_per_K": {"300 K": [-344, -161, -21, 118], "600 K": [-449, -255, -82, 56], "900 K": [-541, -344, -156, 0]}, "conductivity_over_relaxation_time_1e18_per_ohm_m_s": {"300 K": [0.057, 0.56, 4.7, 14], "600 K": [0.039, 0.38, 2.9, 12], "900 K": [0.02, 0.2, 1.7, 10]}, "fermi_level_above_the_conduction_band_bottom_eV": {"300 K": [-0.05, 0.02, 0.15, 0.28], "600 K": [-0.18, -0.06, 0.08, 0.24], "900 K": [-0.38, -0.2, -0.01, 0.19]}, "conductivity_mass_in_electron_masses": {"300 K": [0.5, 0.5, 0.6, 2.0], "600 K": [0.73, 0.75, 0.97, 2.4], "900 K": [1.4, 1.4, 1.6, 2.8]}, "seebeck_mass_in_electron_masses": {"300 K": [0.47, 0.48, 0.49, 2.4], "600 K": [0.63, 0.65, 0.8, 2.1], "900 K": [1.1, 1.1, 1.2, 2.0]}, "highest_power_factor_over_relaxation_time_1e10_W_per_m_K2_s": {"300 K": 6.7, "600 K": 15, "900 K": 23}, "doping_at_that_power_factor_per_cm3": {"300 K": 1e+21, "600 K": 1e+21, "900 K": 1e+21}, "seebeck_coefficient_at_that_power_factor_microvolt_per_K": {"300 K": -69, "600 K": -111, "900 K": -150}, "with_a_coefficient_of_at_least_100_microvolt_per_K": {"highest_power_factor_over_relaxation_time_1e10_W_per_m_K2_s": {"300 K": 2.8}, "doping_at_that_power_factor_per_cm3": {"300 K": 3e+19}, "seebeck_coefficient_at_that_power_factor_microvolt_per_K": {"300 K": -134}}, "gap_of_these_bands_eV": 2.69}, "structure": {"origin_choice": 2, "cell": {"a": 10.625}, "sites": [["Bi", "16c", 0, 0, 0], ["Sn", "16d", 0.5, 0.5, 0.5], ["O", "8a", 0.125, 0.125, 0.125], ["O", "48f", 0.4191, 0.125, 0.125]], "relaxed_in": "r²SCAN", "starting_structure": "a calculated one from the Materials Project"}, "ground_state": {"method": "r²SCAN", "program": "dft", "energy_above_hull_meV_per_atom": 22, "magnetic_order": "none"}, "notes_on_the_results": {"notes": ["The bands have a gap of 2.69 eV, against a gap of 3.14 eV without spin–orbit coupling.", "Within 0.3 eV of their bottom, the conduction bands have minima at Γ (one valley) and at a point near k = (0.78, 0, 0) (6 valleys, 0.24 eV higher). Here k is in the reciprocal axes of the conventional cell. Valleys with a barrier of under 15 meV between them count as one.", "The highest power factor is sought among the dopings of 10¹⁷ to 10²¹ per cm³ that give the coefficient the carriers' own sign, and leave the Fermi level within 0.5 eV of the gap. At 300, 600 and 900 K it is still rising at one of those limits. At 300 K its coefficient is under 100 μV/K in size, so the carriers' own conduction of heat would leave a poor thermoelectric.", "The remaining notes are on the crystal's structure and ground state.", "The crystal lies 22 meV per atom above another structure of this formula, one from OQMD in space group Cc.", "Without spin–orbit coupling, a wide gap in r²SCAN of an oxide of Bi is typically within about 10% of the measured edge of absorption."], "on_the_method": {"known_error": "In our only tests with gaps over 1 eV in r²SCAN, on three oxides and TiCoSb, whose gaps reach 2.2 eV, it fell short of all 14 measured coefficients, typically by a third."}}, "run_times": {"this_property": ["r²SCAN+SOC single point with band energies, 3 runs (22 atoms, 3×3×3 k-mesh): from 8 s (bands at 10 k-points) to 33 s (bands at 67 k-points) on 16 vCPUs (AMD EPYC), summing to 54 s.", "BoltzTraP2, band interpolation and Boltzmann transport (22 atoms, 17 bands, 52 irreducible k-points): 7 s on 4 vCPUs (AMD EPYC).", "BoltzTraP2, band interpolation and search for valleys (22 atoms, 17 bands, 52 irreducible k-points): 3 s on 4 vCPUs (AMD EPYC).", "Together these used 15 vCPU-minutes."]}}